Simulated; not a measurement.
{"formula": "AcAlIrO6", "space_group": "P312", "property": "effective masses", "method": {"name": "r²SCAN without spin–orbit coupling or phonons, as the bare bands' conductivity masses, averaged over each edge's carriers at 300 K", "program": "The DFT code and BoltzTraP2 26.3.1"}, "notes": ["A carrier's mass is the harmonic mean over directions.", "The distance to the next band is the least at one k-point, among the states within 0.1 eV of the edge.", "The masses are averaged over magnetic domains.", "Spin–orbit coupling on its heavy atoms can change the masses markedly.", "The moments are held in their order, which a real crystal may have lost at 300 K. Another order, even of nearly the same energy, can halve or double a heavy mass.", "The magnetic cell is 4 times as large as the crystal's primitive cell. That folds the bands, so the next band can be the same one, brought from another wavevector.", "The remaining notes are on the crystal's structure and ground state.", "With spin–orbit coupling a gap in r²SCAN is usually too narrow, so it needn't be nearer the real one than the gap without.", "The magnetic orders were compared without spin–orbit coupling, which is strong on Ir, and can change which is lowest.", "r²SCAN can choose the wrong magnetic order, or give one to a crystal that really has none."], "caution": "Some of these results are doubtful; see the notes after them.", "values": {"electron_mass_mₑ": 5.6, "electron_masses_by_direction_mₑ": {"in the ab plane": 6.1, "along c": 4.8}, "electron_density_of_states_mass_mₑ": 6.3, "effective_density_of_conduction_states_at_300_K_per_cm3": 3.9e+20, "distance_to_the_next_conduction_band_of_its_spin_eV": 0.18, "hole_mass_mₑ": 20, "hole_masses_by_direction_mₑ": {"in the ab plane": 20, "along c": 20}, "hole_density_of_states_mass_mₑ": 14, "effective_density_of_valence_states_at_300_K_per_cm3": 1.3e+21, "distance_to_the_next_valence_band_of_its_spin_eV": 0.0}, "structure": {"cell": {"a": 5.084, "c": 5.384}, "sites": [["Al", "1a", 0, 0, 0], ["Ac", "1d", "1/3", "2/3", 0.5], ["Ir", "1e", "2/3", "1/3", 0], ["O", "6l", 0.3302, 0.0432, 0.8022]], "relaxed_in": "r²SCAN", "starting_structure": "a calculated one from the Alexandria database"}, "ground_state": {"method": "r²SCAN", "program": "dft", "energy_above_hull_meV_per_atom": 1, "magnetic_order": "antiferromagnetic", "kind_of_order_is_decided_in_this_method": false}, "notes_on_the_results": {"notes": ["The gap of these bands, 0.76 eV, is well under HSE06's, 1.92, so their edges may be other states than the real ones, or have other shapes.", "The remaining notes are on the crystal's structure and ground state.", "The magnetic order is undecided, since the states that were compared may fill their orbitals differently.", "In its magnetic order, a distortion shifts atoms by up to 0.09 Å, which is averaged out in the structure that is given.", "The ground state's band edges weren't searched for again with spin–orbit coupling, so its gap with that may be too wide.", "Without a U, the gap in r²SCAN of a compound with moments on an open d shell can be several times too narrow."], "on_the_method": {"known_error": "We have no test on magnets or on bands as narrow as its electrons' and holes', whose masses depend strongly on the functional, and whose real carriers often hop as small polarons."}}, "run_times": {"this_property": ["r²SCAN single point with band energies, 6 runs (36 atoms, 128 k-points, spin-polarised): from 2.0 min (bands at 2 k-points) to 18 min (bands at 320 k-points) on 16 vCPUs, summing to 41 min.", "BoltzTraP2, band interpolation and Boltzmann transport (36 atoms, 20 bands, 171 irreducible k-points): 6 s on 4 vCPUs (AMD EPYC).", "Together these used 11 vCPU-hours."]}}